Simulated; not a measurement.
{"formula": "Nb0.5Mn0.5NiP", "space_group": "Pnma", "property": "random alloy", "of": {"alloy": "Nb1-xMnxNiP", "x": 0.5}, "method": {"name": "r²SCAN on a special quasirandom cell of 60 atoms, at 0 K and without the entropy of mixing", "program": "The DFT code, and icet 4.0 for the arrangement", "known_error": "We have no test on such alloys, and in our tests on eight alloys of two metals, the mixing energy missed the measured or fitted one by 17 meV per atom on average, and by 48 in Cu–Au."}, "notes": ["The cell's spins were started in the antiferromagnetic order that was found for MnNiP. No other start was tried, so a lower state may exist, and a real alloy's spins may be disordered. The mixing energy is taken from each end member's own lowest state, which for NbNiP has no moments.", "In our tests on metals, r²SCAN made strong magnets' moments 14% too large on average, and gave moments to many that have no magnetic order, which can also shift a mixing energy.", "Without a U, r²SCAN's gap in a compound with moments on an open d shell can be several times too narrow, or missing."], "structure": {"cell": {"a": 6.035, "b": 3.607, "c": 6.899}, "sites": [[{"Nb": 0.5, "Mn": 0.5}, "4c", 0.0267, 0.25, 0.1716], ["Ni", "4c", 0.1443, 0.25, 0.5644], ["P", "4c", 0.2708, 0.25, 0.8772]], "relaxed_in": "r²SCAN", "starting_structure": "one between the relaxed NbNiP and MnNiP, both begun in the structure of NbNiP, which is a calculated one from the Materials Project"}, "values": {"mixing_energy_meV_per_atom": 14.3, "interaction_parameter_eV_per_shared_site": 0.171, "formation_energy_eV_per_atom": -0.762, "net_spin_moment_μB_per_atom": null, "mean_sizes_of_spin_moments_in_atomic_spheres_μB": {"Mn": 3.59}, "density_g_per_cm3": 7.23, "volume_Å3_per_atom": 12.52, "volume_above_vegards_law_percent": 1.1}, "ground_state": {"method": "r²SCAN", "program": "dft", "energy_above_hull_meV_per_atom": 14}, "notes_on_the_results": {"notes": ["The mixing energy takes the end members on the cell's own k-points, and would be 14.2 meV per atom with them on their usual meshes. In our tests on small cells of metals, the k-points left errors of up to 4 meV per atom in the mixing energy.", "The structure is the supercell's average, in NbNiP's symmetry, and the atoms lie up to 0.12 Å from its sites. A learned potential took the relaxation's first steps, and DFT finished it.", "The formation energy is relative to bcc Nb, antiferromagnetic δ-Mn (lower in r²SCAN than its usual form), ferromagnetic fcc Ni and black P (measured enthalpies usually start from red P or else from white P, which lies higher).", "The cell's net moment of 0.01 μB per atom doesn't count as a value, since it may depend on this one arrangement, and on how its spins were started."]}, "run_times": {"this_property": ["r²SCAN single point, 5 runs (12 atoms): from 11 s (224 k-points, spin-polarised, light settings) to 27 s (588 k-points) on 4 vCPUs, summing to 90 s.", "r²SCAN relaxation (12 atoms, 240 k-points, 6 steps): 16 s on 4 vCPUs (AMD EPYC 9R45).", "r²SCAN single point with band energies, 3 runs (12 atoms, 320 k-points): from 16 s (bands at 33 k-points) to 80 s (bands at 256 k-points) on 4 vCPUs, summing to 2.1 min.", "r²SCAN single point with band energies (12 atoms, 320 k-points, bands at 765 k-points): 15 s on 16 vCPUs (AMD EPYC).", "The learned potential PET-OMat, first guess at the structure, which DFT may not use (12 atoms): 14 s on 4 vCPUs (AMD EPYC).", "r²SCAN single point, 9 runs (12 atoms, spin-polarised): from 14 s (72 k-points) to 25 s (224 k-points, light settings) on 4 vCPUs (AMD EPYC), summing to 2.9 min.", "r²SCAN single point, 17 runs: from 8 s (12 atoms, 224 k-points, spin-polarised, light settings) to 7.3 min (60 atoms, 150 k-points, spin-polarised) on 16 vCPUs (AMD EPYC), summing to 13 min.", "r²SCAN relaxation, 7 runs (spin-polarised): from 9 s (12 atoms, 108 k-points, 2 steps) to 5.2 min (60 atoms, 60 k-points, 5 steps) on 16 vCPUs (AMD EPYC), summing to 7.5 min.", "r²SCAN single point with band energies (12 atoms, 600 k-points, bands at 435 k-points, spin-polarised): 29 s on 16 vCPUs (AMD EPYC).", "The learned potential PET-OMat, relaxations of the shaken end members, with the choice of their supercell (60 atoms): 28 s on 4 vCPUs (Intel Xeon).", "icet and the learned potential PET-OMat, search for a special quasirandom structure, and its relaxation to start DFT from (60 atoms): 35 s on 4 vCPUs (Intel Xeon).", "Together these used 6.2 vCPU-hours.", "Its runs, timed or not, include those on its pure end members."]}}